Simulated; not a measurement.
{"formula": "C10H28ClN5O11S", "space_group": "C2", "property": "relaxed structure and formation energy", "method": {"name": "r²SCAN+rVV10", "program": "dft", "known_error": "On molecular and organic crystals with hydrogen in our tests, none with a Hubbard U, it put 14 formation energies 0.1 eV per atom below their measured enthalpies, and made volumes 5% too small, on average. Its competing phases and elements may have used any of our builds. Put on one zero, their energies agreed within 0.13 meV per atom in nine of ten, but about one magnetic run in fifty ended in another state."}, "notes": ["The hull is built from a list of measured and predicted phases of these elements, in the same method. Most of those were relaxed by a learned potential and then loosely by DFT, which in a few left the potential's cell as it was.", "The formation energy leaves out zero-point energy, which matters with so much hydrogen, and in our tests those of compounds rich in N–H bonds lay 0.06 to 0.19 eV per atom below their measured enthalpies.", "The cohesive energy is relative to free atoms, and not to free molecules.", "An organic compound can lie far above the hull and still keep, since its bonds change only over high barriers.", "The groups are judged by their atoms' distances, and leave out bonds to metals.", "A label such as C1 counts that element's sites, in the structure's order.", "The formation energy is relative to graphite, H₂ molecules, O₂ molecules, N₂ molecules, orthorhombic S₈ and Cl₂ molecules.", "Our list of phases has no other structure of this formula, so none was compared.", "In a crystal of molecules, the gap in r²SCAN+rVV10 was typically 35 to 45% narrower than by G₀W₀ in our tests."], "structure": {"cell": {"a": 13.245, "b": 9.379, "c": 8.951, "beta": 122.35}, "sites": [["C", "4c", 0.1471, 0, 0.8166], ["C", "4c", 0.1866, 0.2898, 0.4729], ["C", "4c", 0.1817, 0.2458, 0.7437], ["C", "4c", 0.2036, 0.144, 0.8913], ["C", "4c", 0.2146, 0.1836, 0.6179], ["H", "4c", 0.0003, 0.9052, 0.6582], ["H", "4c", 0.0871, 0.2742, 0.6698], ["H", "4c", 0.0978, 0.3361, 0.4159], ["H", "4c", 0.1163, 0.7045, 0.982], ["H", "4c", 0.1358, 0.5302, 0.0074], ["H", "4c", 0.1459, 0.6113, 0.85], ["H", "4c", 0.1314, 0.1359, 0.2735], ["H", "4c", 0.1639, 0.1894, 0.9604], ["H", "4c", 0.1599, 0.2905, 0.2217], ["H", "4c", 0.1623, 0.0866, 0.5571], ["H", "4c", 0.1905, 0.6552, 0.312], ["H", "4c", 0.2315, 0.3439, 0.8037], ["H", "4c", 0.2516, 0.3764, 0.5229], ["H", "4c", 0.2266, 0.6836, 0.636], ["O", "2a", 0, 0.7941, 0], ["O", "4c", 0.0304, 0.0064, 0.7099], ["O", "4c", 0.0475, 0.7626, 0.4144], ["O", "4c", 0.0967, 0.9939, 0.0868], ["O", "4c", 0.1, 0.582, 0.6325], ["O", "4c", 0.2059, 0.8914, 0.8478], ["N", "2a", 0, 0.9289, 0], ["N", "4c", 0.1667, 0.6217, 0.9794], ["N", "4c", 0.1895, 0.2204, 0.3261], ["S", "2b", 0, 0.6719, 0.5], ["Cl", "2a", 0, 0.3936, 0]], "relaxed_in": "r²SCAN+rVV10", "before_relaxation": {"source": "a measured one from the Crystallography Open Database", "space_group": "C2", "cell": {"a": 13.872, "b": 9.578, "c": 9.178, "beta": 125.35}, "sites": [["C", "4c", 0.1545, 0, 0.8167], ["C", "4c", 0.1766, 0.2842, 0.4599], ["C", "4c", 0.1782, 0.2408, 0.7295], ["C", "4c", 0.2064, 0.1451, 0.8816], ["C", "4c", 0.213, 0.1832, 0.6101], ["H", "4c", 0.007, 0.9173, 0.674], ["H", "4c", 0.0939, 0.2595, 0.6557], ["H", "4c", 0.0937, 0.3073, 0.3999], ["H", "4c", 0.1304, 0.7124, 0.9441], ["H", "4c", 0.1326, 0.5875, 0.0359], ["H", "4c", 0.1493, 0.5766, 0.8939], ["H", "4c", 0.1514, 0.1514, 0.2783], ["H", "4c", 0.1732, 0.1862, 0.9415], ["H", "4c", 0.1726, 0.292, 0.243], ["H", "4c", 0.1747, 0.0938, 0.5609], ["H", "4c", 0.2022, 0.6688, 0.3194], ["H", "4c", 0.2185, 0.329, 0.7796], ["H", "4c", 0.2218, 0.3696, 0.5099], ["H", "4c", 0.2294, 0.7079, 0.6186], ["O", "2a", 0, 0.808, 0], ["O", "4c", 0.0376, 0.0026, 0.7054], ["O", "4c", 0.0466, 0.759, 0.4226], ["O", "4c", 0.0939, 0.9995, 0.087], ["O", "4c", 0.0986, 0.5837, 0.6386], ["O", "4c", 0.2128, 0.8951, 0.859], ["N", "2a", 0, 0.9354, 0], ["N", "4c", 0.1633, 0.6288, 0.9845], ["N", "4c", 0.1946, 0.2283, 0.3276], ["S", "2b", 0, 0.6695, 0.5], ["Cl", "2a", 0, 0.4082, 0]]}}, "values": {"formation_energy_eV_per_atom": -0.576, "energy_above_hull_meV_per_atom": 177, "cohesive_energy_eV_per_atom": 4.19, "band_gap_eV": 4.04, "gap_is_direct": true, "least_direct_gap_eV": 4.04, "density_g_per_cm3": 1.63, "volume_Å3_per_atom": 8.39, "magnetic_order": "none", "covalent_groups_of_non_metals_per_formula_unit": {"C5H14N2O2": 2, "NO3": 1, "SO4": 1}, "dimensions_of_bonding": 0, "is_polar": true, "nearest_neighbours_Å": {"H–N": 1.03, "H–O": 1.04, "C–H": 1.09, "C–O": 1.22, "O–N": 1.25, "O–S": 1.48, "H–Cl": 2.18}, "neighbours": {"C1": "2 O at 1.22 and 1.31 Å (124° apart) and 1 C at 1.51 Å", "C2": "2 H at 1.09 Å (108° apart), 1 N at 1.48 Å and 1 C at 1.52 Å (N–C–C 111°)", "C3 and C5": "2 H at 1.09 to 1.10 Å (107 to 108° apart) and 2 C at 1.52 to 1.53 Å (C–C–C 110 to 114°)", "C4": "1 H at 1.09 Å, 1 N at 1.49 Å and 2 C at 1.51 and 1.53 Å", "H1": "1 O at 1.04 Å, facing 1 O at 1.47 Å (O–H···O 177°)", "H2, H3, H8, H10, H11, H12 and H13": "1 C at 1.09 to 1.10 Å", "H4, H7 and H14": "1 N at 1.03 Å, facing 1 O at 1.84 to 1.99 Å (N–H···O 133 to 162°)", "H5 and H9": "1 N at 1.03 to 1.04 Å, facing 1 Cl at 2.18 to 2.20 Å (N–H···Cl 144 to 155°)", "H6": "1 N at 1.04 Å, facing 1 O at 1.72 Å (N–H···O 174°)", "O1 and O4": "1 N at 1.25 to 1.26 Å", "O2": "1 H at 1.04 Å and 1 C at 1.31 Å", "O3": "1 H at 1.47 Å (bonded to another atom) and 1 S at 1.49 Å", "O5": "1 S at 1.48 Å", "O6": "1 C at 1.22 Å", "N1": "3 O (2 at 1.25 and 1 at 1.26 Å)", "N2 and N3": "3 H at 1.03 to 1.04 Å and 1 C at 1.48 to 1.49 Å", "S": "4 O (2 at 1.48 and 2 at 1.49 Å)", "Cl": "4 H (2 at 2.18 and 2 at 2.20 Å)"}, "lowest_mixture_of_other_formulas": [{"formula": "(NH4)2CO3·H2O", "space_group": "Pnma", "share_of_atoms": 0.304, "formation_energy_eV_per_atom": -0.855, "structure_is_from": "OQMD"}, {"formula": "(NH4)2SO4", "space_group": "Pna2_1", "share_of_atoms": 0.268, "formation_energy_eV_per_atom": -0.92, "structure_is_from": "the Materials Project"}, {"formula": "H2O", "space_group": "R-3", "share_of_atoms": 0.161, "formation_energy_eV_per_atom": -1.067, "structure_is_from": "the Materials Project"}, {"formula": "C", "share_of_atoms": 0.161}, {"formula": "NH4Cl", "space_group": "P-43m", "share_of_atoms": 0.107, "formation_energy_eV_per_atom": -0.706, "structure_is_from": "the Materials Project"}], "energy_above_that_mixture_meV_per_atom": 177}, "measured": ["Measured at an unlisted temperature: a = 13.872 Å, b = 9.578 Å, c = 9.178 Å and β = 125.35° (Acta Crystallographica E, 2004; COD 2203558). The relaxed volume is 5.6% smaller. In the measured cell, the relaxed fractional coordinates put every atom but H within 0.14 Å of its measured place, and every H within 0.61 Å. A measured place of H is often rough, above all where it was found with X-rays, which hardly see H and put it too near the atom that it is bonded to. One N atom's 3 nearest O in the measured crystal lie at a mean of 1.23 Å, and in the relaxed one the same atoms lie at a mean of 1.25 Å. Either the calculation or the measurement may be at fault, since published coordinates are often much less sure than the cell."], "notes_on_the_results": {"notes": ["DFT reaches this structure both by itself and after a learned potential has taken the relaxation's first steps. No distortion of lower symmetry was looked for, except any that an order of spins or orbitals brings, so the crystal may be unstable against one.", "Its volume ends 6% smaller than in the measured structure from which it began. The calculation leaves out thermal and zero-point expansion.", "The strongest bonds, judged by their lengths, form separate C₅H₁₄O₂N₂, SO₄ and NO₃ groups and single Cl atoms, and the shortest contact between those is H–O at 1.47 Å. Between atoms other than H it is O–O at 2.51 Å.", "No moments survive from a start with parallel spins.", "The band gap is direct, at the zone-boundary point k = (1, 0, −0.5). Here k is in the reciprocal axes of the conventional cell."]}, "run_times": {"relaxation_and_ground_state": ["The learned potential PET-MAD, first guess at the structure, which DFT may not use (56 atoms): 23 s on 4 vCPUs (Intel Xeon).", "r²SCAN+rVV10 single point, 2 runs (56 atoms, 24 k-points, spin-polarised): 13 to 16 s each on 16 vCPUs (AMD EPYC).", "r²SCAN+rVV10 relaxation, 5 runs (56 atoms): from 10 s (24 k-points, 2 steps) to 31 s (24 k-points, 15 steps) on 16 vCPUs (AMD EPYC), summing to 1.8 min.", "r²SCAN+rVV10 single point with band energies, 2 runs (56 atoms, 24 k-points): 17 s (bands at 73 k-points) and 31 s (bands at 19 k-points) on 16 vCPUs.", "Together these used 51 vCPU-minutes."]}}